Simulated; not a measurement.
{"formula": "Sb5Se", "space_group": "Imm2", "property": "Mössbauer parameters", "of": {"nucleus": "121Sb"}, "method": {"name": "r²SCAN+rVV10", "program": "dft", "known_error": "In our tests its isomer shifts missed 16 measured ones by 0.5 mm/s on average, and its quadrupole couplings missed 83 measured ones of various elements, three of them Sb's, by 10% in the median."}, "notes": ["The parameters are for atoms at rest. Velocities are for the γ ray of 37.13 keV. The coupling is eQVzz, for the ground level's tabulated quadrupole moment Q of −543 mb (Stone, IAEA, INDC(NDS)-0833, 2021). A site's number counts its element's sites in the structure's order.", "The isomer shift is against InSb, from the density at the nucleus by a straight line that is fitted to the measured shifts of 16 sites. In our tests that line put InSb itself at +0.47 mm/s, and not at zero. How well it ranks similar crystals hasn't been tested.", "Spin–orbit coupling is left out, which can move the gradients at and beside Sb. In our tests it moved some heavy elements' by next to nothing, and Bi's in Bi₂Se₃ by over half."], "caution": "Some of these results are doubtful; see the notes after them.", "values": {"sites": {"Sb1": {"isomer_shift_mm_per_s": -3.42, "quadrupole_coupling_mm_per_s": -8.91, "Vzz_1e21_V_per_m2": 20.3, "asymmetry": 0.14, "Vzz_axis": "along c (towards a neighbouring Se)"}, "Sb2": {"isomer_shift_mm_per_s": -3.59, "quadrupole_coupling_mm_per_s": 2.24, "Vzz_1e21_V_per_m2": -5.11, "asymmetry": 0.3, "Vzz_axis": "towards a neighbouring Sb"}, "Sb3": {"isomer_shift_mm_per_s": -1.94, "quadrupole_coupling_mm_per_s": -1.57, "Vzz_1e21_V_per_m2": 3.57, "asymmetry": 0.38, "Vzz_axis": "at 24° to its shortest bond (to Sb)"}}, "mean_isomer_shift_mm_per_s": -2.89}, "structure": {"cell": {"a": 4.281, "b": 13.289, "c": 6.116}, "sites": [["Sb", "2a", 0, 0, 0], ["Sb", "4d", 0, 0.3287, 0.018], ["Sb", "4d", 0, 0.3294, 0.5431], ["Se", "2a", 0, 0, 0.5748]], "relaxed_in": "r²SCAN+rVV10", "starting_structure": "a calculated one from the Alexandria database"}, "ground_state": {"method": "r²SCAN+rVV10", "program": "dft", "energy_above_hull_meV_per_atom": 96, "magnetic_order": "none"}, "notes_on_the_results": {"notes": ["At Sb2, a coarser mesh of k-points changes the quadrupole coupling by 0.22 mm/s.", "By Löwdin's projections, Sb1's valence shell holds 1.82 s and 3.00 p electrons, of which the p orbital along the axis of Vzz holds 0.83 electrons, and the two across it 1.09 each on average; Sb2's valence shell holds 1.82 s and 3.06 p electrons, of which the p orbital along the axis of Vzz holds 1.04 electrons, and the two across it 1.01 each on average; Sb3's valence shell holds 1.74 s and 3.23 p electrons, of which the p orbital along the axis of Vzz holds 1.05 electrons, and the two across it 1.09 each on average. These counts move charge from anions to cations, so they compare only between sites with like neighbours, and to about 0.03 electron. In our tests such counts followed large changes of a gradient, but not always those of about 10%. In a few test crystals an s electron was worth about −19 mm/s of shift, and a p electron +1.", "The remaining notes are on the crystal's structure and ground state.", "The crystal's relaxation began in space group Cm with 6 atoms in the primitive cell, and ended within 0.03 Å of the higher symmetry of space group Imm2."]}, "run_times": {"this_property": ["r²SCAN+rVV10 single point with electric field gradients, 2 runs (6 atoms): 28 s (1,125 k-points) and 43 s (2,560 k-points) on 16 vCPUs (AMD EPYC).", "r²SCAN+rVV10 single point (6 atoms, 512 k-points): 18 s on 16 vCPUs (AMD EPYC).", "Together these used 24 vCPU-minutes."]}}